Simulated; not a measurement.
{"formula": "Ir2InSi2", "space_group": "I4/mmm", "property": "plasma frequency and Fermi velocity", "method": {"name": "r²SCAN", "program": "The DFT code and BoltzTraP2 26.3.1", "known_error": "In our tests on 28 metals, its plasma frequencies missed the measured ones by 13% in the median and were mostly too high, most of all in the magnets Fe and FeSn, at 1.7 and 2.6 times the measured."}, "notes": ["BoltzTraP2 interpolated the bands from 244 irreducible k-points. The sums over the Fermi surface are at 300 K, without spin–orbit coupling. The plasma frequency is Drude's, unscreened. All electrons are taken to have one mean free path λ, which isn't calculated. Correlations that make electrons heavier are left out."], "structure": {"cell": {"a": 3.685, "c": 11.765}, "sites": [["Ir", "4e", 0, 0, 0.3775], ["In", "2a", 0, 0, 0], ["Si", "4d", 0, 0.5, 0.25]], "relaxed_in": "r²SCAN", "starting_structure": "a calculated one from the Alexandria database"}, "values": {"plasma_frequency_eV": 5.3, "rms_fermi_velocity_1e5_m_per_s": 7.64, "resistivity_times_mean_free_path_1e-16_ohm_m2": 14.3, "lowest_plasma_frequency_eV": 3.47, "highest_plasma_frequency_eV": 6.01, "resistivity_times_mean_free_path_along_best_axis_1e-16_ohm_m2": 11.5, "resistivity_times_mean_free_path_along_worst_axis_1e-16_ohm_m2": 28.4}, "ground_state": {"method": "r²SCAN", "program": "dft", "energy_above_hull_meV_per_atom": 40, "magnetic_order": "none"}, "notes_on_the_results": {"notes": ["The plasma frequency is 6.01 eV in the ab plane and 3.47 along c, with a root mean square of 5.30. On their own k-mesh, these sums have 0.29 states per eV and atom at the Fermi level.", "The resistivity times λ is 11.5 × 10⁻¹⁶ Ω m² in the ab plane and 28.4 along c, with a harmonic mean of 14.3."]}, "run_times": {"this_property": ["r²SCAN single point with band energies, 3 runs (5 atoms, 576 k-points): from 11 s (bands at 100 k-points) to 21 s (bands at 320 k-points) on 4 vCPUs (AMD EPYC), summing to 46 s.", "BoltzTraP2, band interpolation and Boltzmann transport, 2 runs (5 atoms, 4 bands): 12 s (100 irreducible k-points) and 15 s (244 irreducible k-points) on 4 vCPUs (AMD EPYC).", "Together these used 4.9 vCPU-minutes."]}}